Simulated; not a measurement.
{"formula": "La2NiSi", "space_group": "Amm2", "property": "optical response and colour of a metal", "method": {"name": "r²SCAN", "program": "dft", "known_error": "In our tests on 21 metals, its reflectance near 633 nm missed the measured one by 4 percentage points in the median, but by 19 to 28 in copper, TiN and AuAl₂, and in an earlier test by 38 in VN."}, "notes": ["The spectrum is that of independent particles, without local fields or spin–orbit coupling. The free electrons' damping isn't calculated, but taken as 0.1 eV. The transitions between bands are smeared by 0.1 eV, and their lifetimes, which would smooth peaks and dips, are left out.", "A reflectance is a flat surface's at normal incidence, and the colour is that of its mirror reflection in daylight. They and ε are means over polarisations. The film is free-standing and has that mean ε, and the sunlight is AM1.5G. The sphere is far smaller than the wavelength, and a value for a range is a mean over photon energy.", "r²SCAN misplaces the f levels of La, so the transitions from or to them are unreliable.", "The lowest plasmon is taken as the first energy at which ε₁ rises through zero with an ε₂ under 2, or under 5 if that zero is sharp. The strongest peak of energy loss can lie far higher. Over 8 eV ε₁ often grazes zero, so the plasmon can be many eV wide, and another zero could have counted. Its energy hasn't been tested against measurement."], "structure": {"cell": {"a": 4.232, "b": 4.63, "c": 9.877}, "sites": [["La", "2a", 0, 0, 0], ["La", "2b", 0.5, 0, 0.3046], ["Ni", "2a", 0, 0, 0.7073], ["Si", "2b", 0.5, 0, 0.6113]], "relaxed_in": "r²SCAN", "starting_structure": "a calculated one from the Alexandria database"}, "values": {"unscreened_plasma_energy_of_free_electrons_eV": 2.18, "least_unscreened_plasma_energy_over_polarisations_eV": 1.87, "polarisation_of_plasmon_and_onset": "along a", "lowest_plasmon_eV": 12.56, "interband_onset_eV": null, "reflectance_percent": {"450 nm": 48, "550 nm": 55, "633 nm": 56, "650 nm": 56}, "permittivity_at_633_nm": {"ε1": 0.79, "ε2": 25}, "interband_ε2": {"0.5 eV": 56, "0.75 eV": 48, "1 eV": 33, "1.25 eV": 28, "1.5 eV": 26, "2 eV": 25, "3 eV": 13, "5 eV": 6.4}, "colour_CIELAB": {"L*": 79, "a*": -1, "b*": 6, "C*": 7}, "sunlight_absorbed_by_an_opaque_piece_percent": 44, "daylight_through_a_10_nm_film_percent": 22, "width_of_hyperbolic_range_eV": 0.0, "absorption_of_a_small_sphere_in_water_um2_per_um3": {"400 to 700 nm": 16, "700 to 1350 nm": 5.0}, "mean_interband_ε2_from_800_to_2500_nm": 36}, "ground_state": {"method": "r²SCAN", "program": "dft", "energy_above_hull_meV_per_atom": 33, "magnetic_order": "none"}, "notes_on_the_results": {"notes": ["The free electrons' plasma energy is 2.18 eV (2.5 along a, 1.9 along b and 2.1 along c). The plasmon is given for light polarised along a, where the crystal conducts best. That polarisation's ε₁ first rises through zero at 0.30 eV, but with an ε₂ of 71 that is too damped to count as a plasmon. The lowest zero that is sharp, or has little loss, is the plasmon at 12.56 eV.", "For light polarised along a, the ε₂ of the transitions between bands is already over 1 at 0.3 eV, the lowest energy that is looked at, so no onset is given. A clear window, in which it stays under 1 just above the plasmon, is looked for only where the plasmon lies under 5 eV.", "At 633 nm, by axis, ε is −2.8 + 19i along a, 4.5 + 22i along b and 0.58 + 34i along c. Depending on the polarisation, it reflects 55% along a, 52% along b and 62% along c, a contrast of 10 points.", "The absorption of a small sphere of it in water has no strong, clear peak between 0.5 and 5 eV, but rises to 84 μm² per μm³ by 5 eV. The sphere's plasmon needs ε₁ near −3.5 and a small ε₂.", "From 0.79 eV to 1.34 eV, ε₁ is negative for one polarisation and positive for another, and that is the widest of several such stretches. But to count as hyperbolic it has to be larger in size than ε₂ in both, and no such range is 0.05 eV wide. Within that stretch it comes nearest at 1.00 eV, where ε is −7.9 + 36i along a, −0.62 + 31i along b and 14 + 34i along c."]}, "run_times": {"this_property": ["r²SCAN single point with independent-particle optics (4 atoms, 600 k-points, 57 empty bands, k·p interpolation between the k-points): 10 min on 4 vCPUs (AMD EPYC)."]}}